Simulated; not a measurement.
{"formula": "LaPdAsO", "space_group": "P4/nmm", "property": "Bader charges", "method": {"name": "r²SCAN, with Bader's analysis of the density", "program": "our DFT code", "known_error": "In our tests on over 100 crystals, our DFT code's and VASP's mean charges of an element differed by 0.01 e in the median, and by about 0.3 e at most, in perchlorates, where our DFT code's match a calculation with all the electrons."}, "notes": ["A Bader charge is not an oxidation state: in a salt it's usually smaller, and in an alloy it also counts how the atoms share the space.", "Our own script averages the atoms' charges, and gives any maximum of the density on a bond between two like atoms of a non-metal or metalloid to those atoms.", "Electrons between the atoms, as in an electride, count as an atom's unless the density has a maximum there."], "structure": {"origin_choice": 2, "cell": {"a": 4.237, "c": 8.345}, "sites": [["La", "2c", 0.25, 0.25, 0.3627], ["Pd", "2a", 0.75, 0.25, 0], ["As", "2c", 0.25, 0.25, 0.8441], ["O", "2b", 0.75, 0.25, 0.5]], "relaxed_in": "r²SCAN", "starting_structure": "a calculated one from the Alexandria database"}, "values": {"mean_charges_e": {"La": 2.01, "Pd": -0.26, "As": -0.39, "O": -1.36}, "mean_basin_volumes_Å3": {"La": 19.8, "Pd": 18.7, "As": 22.6, "O": 13.7}}, "ground_state": {"method": "r²SCAN", "program": "our DFT code", "energy_above_hull_meV_per_atom": 0, "magnetic_order": "none"}, "run_times": {"this_property": ["Our DFT code, r²SCAN single point with Bader charges (8 atoms, 576 k-points): 21 s on 4 vCPUs (AMD EPYC)."]}}